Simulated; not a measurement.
{"formula": "Ni2CuZn", "space_group": "I4/mmm", "property": "plasma frequency and Fermi velocity", "method": {"name": "r²SCAN", "program": "The DFT code and BoltzTraP2 26.3.1", "known_error": "In our tests on 28 metals, its plasma frequencies missed the measured ones by 13% in the median and were mostly too high, most of all in the magnets Fe and FeSn, at 1.7 and 2.6 times the measured."}, "notes": ["BoltzTraP2 interpolated the bands from 380 irreducible k-points. The sums over the Fermi surface are at 300 K, without spin–orbit coupling. The plasma frequency is Drude's, unscreened. All electrons are taken to have one mean free path λ, which isn't calculated. Correlations that make electrons heavier are left out."], "structure": {"cell": {"a": 3.662, "c": 6.685}, "sites": [["Ni", "4d", 0, 0.5, 0.25], ["Cu", "2a", 0, 0, 0], ["Zn", "2b", 0, 0, 0.5]], "relaxed_in": "r²SCAN", "starting_structure": "a calculated one from the Alexandria database"}, "values": {"plasma_frequency_eV": 6.04, "rms_fermi_velocity_1e5_m_per_s": 5.39, "resistivity_times_mean_free_path_1e-16_ohm_m2": 7.77, "lowest_plasma_frequency_eV": 5.63, "highest_plasma_frequency_eV": 6.8, "resistivity_times_mean_free_path_along_best_axis_1e-16_ohm_m2": 6.57, "resistivity_times_mean_free_path_along_worst_axis_1e-16_ohm_m2": 8.55}, "ground_state": {"method": "r²SCAN", "program": "dft", "energy_above_hull_meV_per_atom": 27, "magnetic_order": "none"}, "notes_on_the_results": {"notes": ["The plasma frequency is 5.63 eV in the ab plane and 6.80 along c, with a root mean square of 6.04. On their own k-mesh, these sums have 0.54 states per eV and atom at the Fermi level.", "The resistivity times λ is 8.55 × 10⁻¹⁶ Ω m² in the ab plane and 6.57 along c, with a harmonic mean of 7.77."]}, "run_times": {"this_property": ["r²SCAN single point with band energies, 3 runs (4 atoms, 972 k-points): from 10 s (bands at 153 k-points) to 12 s (bands at 380 k-points) on 4 vCPUs (AMD EPYC), summing to 33 s.", "BoltzTraP2, band interpolation and Boltzmann transport, 2 runs (4 atoms, 6 bands): 14 s (380 irreducible k-points) and 16 s (153 irreducible k-points) on 4 vCPUs (Intel Xeon).", "Together these used 4.2 vCPU-minutes."]}}